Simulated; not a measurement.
{"formula": "La2MnTiS6", "space_group": "P2_1/c", "property": "magnetic ground state among collinear orders", "method": {"name": "r²SCAN", "program": "dft", "known_error": "On insulators without a U in our tests, it told rightly whether a magnet has a net moment or is an antiferromagnet in 124 of 135, missed measured ordered moments by 0.4 μB on average, and gave an order to 9 of 22 that really have none. Its competing phases and elements may have used one too. Put on one zero, their energies agreed within 0.13 meV per atom in nine of ten, but about one magnetic run in fifty ended in another state."}, "notes": ["The moments are spins alone, and a site's is that within a sphere whose radius is about 0.4 of its atom's shortest bond."], "caution": "Some of these results are doubtful; see the notes after them.", "values": {"magnetic_order": "antiferromagnetic", "kind_of_order_is_decided_in_this_method": true, "net_moment_μB_per_formula_unit": 0.0, "site_moments_μB": {"Mn": [4.19, -4.19]}, "list_of_orders": [{"order": "the ground state's order (spins opposed in none of the Mn–Mn pairs at 6.46 Å, half at 6.70 Å and all at 7.12 Å)", "energy_meV_per_magnetic_atom": -15.0}, {"order": "spins opposed in all of the Mn–Mn pairs at 6.46 Å, all at 6.70 Å and none at 7.12 Å", "energy_meV_per_magnetic_atom": -13.8}, {"order": "spins opposed in all of the Mn–Mn pairs at 6.46 Å, none at 6.70 Å and none at 7.12 Å", "energy_meV_per_magnetic_atom": -12.7}, {"order": "spins opposed in all of the Mn–Mn pairs at 6.46 Å, half at 6.70 Å and none at 7.12 Å", "energy_meV_per_magnetic_atom": -10.1}, {"order": "parallel spins", "energy_meV_per_magnetic_atom": 0}]}, "structure": {"cell": {"a": 6.456, "b": 7.115, "c": 11.352, "beta": 124.31}, "sites": [["La", "4e", 0.2149, 0.0964, 0.7488], ["Mn", "2a", 0, 0, 0], ["Ti", "2d", 0.5, 0, 0.5], ["S", "4e", 0.1386, 0.1827, 0.4495], ["S", "4e", 0.2716, 0.6971, 0.448], ["S", "4e", 0.3586, 0.0215, 0.2532]], "relaxed_in": "r²SCAN", "starting_structure": "a calculated one from the Alexandria database"}, "ground_state": {"method": "r²SCAN", "program": "dft", "energy_above_hull_meV_per_atom": 0}, "notes_on_the_results": {"notes": ["By their coarse meshes of k-points, the list's energies can be several meV off.", "Spins are parallel out to 6.46 Å, and opposed in half of the Mn–Mn pairs at 6.70 Å and in half at 6.73 Å. The spins form alternating (011) layers, 5.7 Å apart. With its spins parallel, the net moment is 5.00 μB per formula unit, which counts the spin outside the spheres too.", "This is the lowest state found from eight collinear starts. The list's distances and energies, per Mn, are from rougher runs with fewer k-points, on the structure relaxed from parallel spins. With the full k-points, and relaxed only where that promised a gain, this state lies 14.6 meV per Mn below parallel spins. Relaxing this order promised next to no gain, so its structure is the one to which the parallel start relaxed. The list leaves out further states, from −6.4 up.", "Without a U, the gap in r²SCAN of a compound with moments on an open d shell can be several times too narrow."]}}